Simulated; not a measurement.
{"formula": "Sr3Fe2RuO9", "space_group": "P4/mmm", "property": "orbital make-up of the electronic states", "method": {"name": "r²SCAN+U (U = 2.5 eV on Fe), with Löwdin's projections of the states", "program": "our DFT code", "known_error": "In our tests on eleven compounds of Cr to Ni, VASP's U, which acts on other orbitals than our DFT code's, gave the d states 1 to 9 points more of the valence edge, in one made the lowest empty state another band's, and moved the d states' centre up by up to 0.4 eV and the anion's p down by up to 0.6 in the five where those were compared, while another choice of orbitals often changes a share by 10 to 60% of itself."}, "notes": ["Our DFT code projects the states on free atoms' orbitals, made orthogonal by Löwdin's method, and our own script averages over energy, so counts and shares are approximate.", "A shell's centre is the mean energy of the middle 80% of its filled states, over all its element's atoms, and its marks are the means around their 10% and 90% points. Its count includes its share of the bonds, so a formally empty shell has one too.", "What a shell has below the lowest energy that is counted, as in the 2s bands of N, O and F, is left out, so its count can be short.", "Energies are from the Fermi level, and states are counted down to −12 eV. A shell may have gaps between its marks, so its centre is a mean and needn't be a level. Weight in a distant band can pull a mark far out, and the centre too.", "The U lowers the filled states of the shell that it acts on and raises the empty ones, so these figures depend on its size.", "Densities of states are of both spins, and are converged to about 5%, except beside narrow peaks and in dips. Those at the Fermi level are averaged over about 0.1 eV, so beside a steep edge they take in its tail.", "The rest of the states lies in shells that aren't named, such as most elements' outer s, or in no orbital, as between the atoms. Most metals' empty p shells aren't projected on, so their neighbours' counts and shares take in part of that weight.", "The empty d shell of Sr is projected on for the shares, and not for the counts.", "The d shell of Sr is wide enough to take in part of the neighbours' states, so its weight at the Fermi level can be too high.", "The remaining notes are on the crystal's structure and ground state.", "r²SCAN+U can choose the wrong magnetic order, or give one to a crystal that really has none."], "caution": "The crystal's structure or ground state is in some doubt; see the notes after the results.", "structure": {"cell": {"a": 3.858, "c": 12.054}, "sites": [["Sr", "1a", 0, 0, 0], ["Sr", "2g", 0, 0, 0.3191], ["Fe", "2h", 0.5, 0.5, 0.1598], ["Ru", "1d", 0.5, 0.5, 0.5], ["O", "1c", 0.5, 0.5, 0], ["O", "2e", 0, 0.5, 0.5], ["O", "2h", 0.5, 0.5, 0.3403], ["O", "4i", 0, 0.5, 0.1692]], "relaxed_in": "r²SCAN+U (U = 2.5 eV on Fe)", "starting_structure": "a calculated one from the Materials Project"}, "values": {"filled_shells": {"Fe 3d": {"electrons_per_atom": 5.7, "centre_eV": -5.8, "lower_mark_eV": -7.1, "upper_mark_eV": -1.9}, "Ru 4d": {"electrons_per_atom": 5.6, "centre_eV": -4.81, "lower_mark_eV": -7.4, "upper_mark_eV": -0.7}, "O 2p": {"electrons_per_atom": 5.1, "centre_eV": -2.94, "lower_mark_eV": -6.1, "upper_mark_eV": -1.0}}, "states_at_the_fermi_level_per_eV_per_atom": 0.062, "mean_states_per_eV_per_atom_in_ranges_from_the_fermi_level": {"−1.5 to 0 eV": 0.54, "−0.3 to 0 eV": 0.14, "0 to 0.3 eV": 0.079, "0 to 1.5 eV": 0.16}, "shares_at_the_fermi_level_percent": {"O 2p": 68, "Fe 3d": 25, "Ru 4d": 3, "Sr 4d": 1, "the rest": 5}, "states_at_the_fermi_level_per_eV_per_atom_of_its_element": {"Sr 4d": 0.002, "Fe 3d": 0.11, "Ru 4d": 0.027, "O 2p": 0.07}}, "ground_state": {"method": "r²SCAN+U", "program": "our DFT code", "energy_above_hull_meV_per_atom": 37, "magnetic_order": "antiferromagnetic"}, "notes_on_the_results": {"notes": ["Within 1.5 eV of the Fermi level the density of states, per eV and atom and averaged over about 0.1 eV, is highest (0.85) at the lower end of that range. Within 1.5 eV of the Fermi level it is lowest (0.062) at the Fermi level.", "The remaining notes are on the crystal's structure and ground state.", "Another structure of this formula, one from Alexandria in space group P-3m1, lies 17 meV per atom below the crystal.", "In its magnetic order, a distortion strains the crystal by up to 0.2% and shifts atoms by up to 0.02 Å, which is averaged out in the structure that is given.", "The electrons with a U may settle in several states, and this is the lowest that a search found in this cell.", "The crystal comes out as a metal with its U, which suits insulators: a U favours moments, and an order of charges or orbitals that would open a gap can be missed.", "The ground state leaves out spin–orbit coupling, which is strong on Ru, and can change or remove the moments, and with them the order and any gap."]}, "run_times": {"this_property": ["Our DFT code, r²SCAN+U single point with density of states, 2 runs (30 atoms, 225 k-points, 1,377-point k-mesh for the density of states, spin-polarised): 4.3 to 4.9 min each on 16 vCPUs (Intel Xeon).", "Of these, the runs added for the analysis of the shells (methods run: r²SCAN+U) used 78 vCPU-minutes.", "Of these, the runs added for the analysis of the Fermi level (methods run: r²SCAN+U) used 69 vCPU-minutes.", "A calculation may also rest on runs that weren't added for it."]}}